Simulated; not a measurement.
{"formula": "Ga2S3", "space_group": "R-3m", "property": "vacancy", "of": {"defect": "Ga vacancy", "charge": 0}, "method": {"name": "r²SCAN+rVV10 supercell, relaxed in a fixed cell", "program": "dft", "known_error": "In 25 pure metals the vacancy's energy was 0.3 eV from the measured one on average and up to 1.1 eV off, and five vacancies other than O's in compounds with a gap were 0.2 to 1.1 eV too low; no alloy or metallic compound was checked, and of magnetic compounds only two oxides, whose O vacancies were 0.3 and 0.9 eV too high."}, "notes": ["Only the neutral defect was calculated, though in a crystal with a gap a charged one may cost less."], "caution": "The crystal's structure or ground state is in some doubt; see the notes after the results.", "values": {"formation_energy_with_its_atom_put_in_its_element_eV": null, "element_as": null, "change_of_net_moment_muB": null}, "structure": {"cell": {"a": 3.527, "c": 26.258}, "sites": [["Ga", "6c", 0, 0, 0.3979], ["S", "3a", 0, 0, 0], ["S", "6c", 0, 0, 0.2256]], "relaxed_in": "r²SCAN+rVV10", "starting_structure": "a calculated one from the Materials Cloud three-dimensional crystals database, as copied in the data set Massive Atomic Diversity"}, "ground_state": {"method": "r²SCAN+rVV10", "program": "dft", "energy_above_hull_meV_per_atom": 144, "magnetic_order": "none"}, "notes_on_the_results": {"notes": ["Its energy isn't settled. Of the 34 atoms over 5.3 Å away, it moves 3 by more than the 0.5 Å that is allowed. The largest such move is S's 0.58 Å, so the supercell may be too small for it, or the crystal unstable. The crystal itself has a lower form, into which the defect lets it relax. With the atom put back, the supercell of 60 atoms relaxes to 38 meV per atom under the crystal, or 2.30 eV in all. There S has moved furthest, by 0.59 Å, and to within 0.1 Å the space group is P1. In a supercell of 60 atoms that repeats every 10.6 Å, the calculation gave 2.58 eV for the vacancy, against α-Ga (space group Cmce). That is after 1.03 eV was taken off, by an estimate, for electrons or holes that crowd the bands. The vacancy is set against the supercell relaxed without it, which lies 2.30 eV under the undistorted crystal. A lone vacancy's energy in this crystal may be very different, so nothing here counts as a value. A learned potential (PET-OMat) finds the crystal itself ready to distort, as DFT does, so DFT started from the undistorted crystal. There was no general search for other minima, and one may be lower. Five further starting structures for DFT had a new bond between two of the vacancy's anions, or one anion moved into the empty site. One of the second kind gave the lowest form. Its lead over the other forms may include the crystal's own gain.", "The remaining notes are on the crystal's structure and ground state.", "The crystal lies 144 meV per atom above another structure of this formula, a measured one (COD 8101056) in space group Cc.", "At its size, the gap in r²SCAN+rVV10 is typically 20 to 40% too narrow, by our tests, and can be under half the real one."]}, "run_times": {"this_property": ["The learned potential PET-OMat, relaxations of a supercell with a vacancy (59 atoms, 1 defect position): 78 s on 16 vCPUs (AMD EPYC).", "r²SCAN+rVV10 relaxation in a fixed cell, 2 runs (59 atoms, 12 k-points): 6 s (spin-polarised, 6 steps) and 7 s (16 steps) on one H100 GPU.", "r²SCAN+rVV10 relaxation in a fixed cell, 9 runs (12 k-points): from 35 s (60 atoms, 9 steps) to 3.8 min (59 atoms, spin-polarised, 18 steps) on 16 vCPUs, summing to 15 min.", "r²SCAN+rVV10 single point, 6 runs (59 atoms, spin-polarised): from 41 s (12 k-points) to 71 s (36 k-points) on 16 vCPUs, summing to 5.5 min.", "r²SCAN+rVV10 single point, 8 runs: from 9 s (5 atoms, 144 k-points) to 6.7 min (59 atoms, 12 k-points, spin-polarised) on 4 vCPUs, summing to 21 min.", "r²SCAN+rVV10 single point, 3 runs: from 5 s (60 atoms, 36 k-points) to 5 s (59 atoms, 36 k-points) on one H100 GPU, summing to 14 s.", "Together these used 7.3 vCPU-hours and 28 s of an H100.", "Its runs, timed or not, include those on the perfect crystal, but not any shared ones behind its element's energy."]}}